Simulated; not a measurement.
{"formula": "Cs2Rh3S4", "space_group": "Fmmm", "property": "electric field gradients and quadrupole couplings", "method": {"name": "r²SCAN+rVV10", "program": "dft", "known_error": "In our tests on 74 crystals, none a known magnet or with a U, 83 quadrupole couplings lay typically 10% from the measured ones, but small ones can be far off, and in four salts with nearly degenerate d orbitals Fe's Mössbauer splittings were mostly 1.6 to 3 times too large."}, "notes": ["The gradients are for atoms at rest. Vzz is the tensor's principal value of largest size. A coupling is the size of eQVzz/h, for the isotope's tabulated quadrupole moment Q (Stone, IAEA, INDC(NDS)-0833, 2021). A site's number counts its element's sites in the structure's order.", "The gradients are those of the magnetic state, whose order, uneven filling of the orbitals or slight distortion can give a site a gradient or an asymmetry that the structure's symmetry forbids. Where it makes a site's atoms differ, the largest is given. An NQR line leaves out the hyperfine field of that order, which would split it.", "The remaining notes are on the crystal's structure and ground state.", "r²SCAN+rVV10 can choose the wrong magnetic order, or give one to a crystal that really has none."], "caution": "The crystal's structure or ground state is in some doubt; see the notes after the results.", "structure": {"cell": {"a": 6.035, "b": 10.325, "c": 14.508}, "sites": [["Cs", "8i", 0, 0, 0.3369], ["Rh", "4a", 0, 0, 0], ["Rh", "8e", 0.25, 0.25, 0], ["S", "16m", 0, 0.1674, 0.1076]], "relaxed_in": "r²SCAN+rVV10", "starting_structure": "a calculated one from the Alexandria database"}, "values": {"sites": {"Cs": {"Vzz_1e21_V_per_m2": -4.81, "asymmetry": 0.19, "isotope": "133Cs", "quadrupole_coupling_size_MHz": 0.399, "highest_NQR_line_MHz": 0.085}, "Rh1": {"Vzz_1e21_V_per_m2": -5.4, "asymmetry": 0.53}, "Rh2": {"Vzz_1e21_V_per_m2": -5.42, "asymmetry": 0.72}, "S": {"Vzz_1e21_V_per_m2": -4.68, "asymmetry": 0.05, "Vzz_axis": "along c", "isotope": "33S", "quadrupole_coupling_size_MHz": 7.85, "highest_NQR_line_MHz": 3.93}}}, "ground_state": {"method": "r²SCAN+rVV10", "program": "dft", "energy_above_hull_meV_per_atom": 0, "magnetic_order": "antiferromagnetic", "kind_of_order_is_decided_in_this_method": false}, "notes_on_the_results": {"notes": ["Among the atoms of S, Vzz lies along 2 different directions.", "By Löwdin's projections, S's p orbital along the axis of Vzz holds 1.56 electrons, and the two across it 1.45 each on average. These counts move charge from anions to cations, so they compare only between sites with like neighbours, and to about 0.03 electron. In our tests an imbalance of under 0.2 electron followed the gradient poorly.", "The remaining notes are on the crystal's structure and ground state.", "The magnetic order is undecided, since the lowest states are too close to rank with confidence.", "Calculated moments can open a gap as narrow as this crystal's in one that is really a metal, as r²SCAN's do in TaSe₂, though a real gap may also be wider.", "The ground state leaves out spin–orbit coupling, which is strong on Rh, and can change or remove the moments, and with them the order and any gap."]}, "run_times": {"this_property": ["r²SCAN+rVV10 single point with electric field gradients (18 atoms, 96 k-points, spin-polarised): 26 s on 16 vCPUs (Intel Xeon).", "r²SCAN+rVV10 single point (18 atoms, 96 k-points, spin-polarised): 32 s on 16 vCPUs (Intel Xeon).", "Together these used 15 vCPU-minutes."]}}